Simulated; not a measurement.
{"formula": "Sr2NiZn2P3", "space_group": "P6_3/mmc", "property": "magnetic moments under pressure", "method": {"name": "r²SCAN, from cells of slightly less and more volume with the shape and atoms relaxed, at 0 K", "program": "dft", "known_error": "In our tests of r²SCAN on three strongly magnetic metals, the net moment's fall with pressure was within 12% of the measured one in two of them, but three times too small in YFe₂, and in 29 crystals whose d ln m/d ln V was 1 or more, another meta-GGA found no magnetic order in half, and typically differed by a factor of two in the rest."}, "caution": "The crystal's structure or ground state is in some doubt; see the notes after the results.", "structure": {"cell": {"a": 4.012, "c": 23.153}, "sites": [["Sr", "4e", 0, 0, 0.155], ["Ni", "2c", "1/3", "2/3", 0.25], ["Zn", "4f", "1/3", "2/3", 0.5396], ["P", "2d", "1/3", "2/3", 0.75], ["P", "4f", "1/3", "2/3", 0.0693]], "relaxed_in": "r²SCAN", "starting_structure": "a calculated one, made by putting other elements into a structure from the Materials Project or the Crystallography Open Database and relaxing it with the learned potential PET-OMat"}, "values": {"log_moment_slope_with_log_volume": null, "hydrostatic_bulk_modulus_GPa": 74.9}, "ground_state": {"method": "r²SCAN", "program": "dft", "energy_above_hull_meV_per_atom": 40, "magnetic_order": "ferromagnetic", "kind_of_order_is_decided_in_this_method": false}, "notes_on_the_results": {"notes": ["With 2% less and more volume (steps of 0.02 in ln V), and the shape and atoms relaxed, in the same magnetic order, the pressure changes by +1.56 and −1.43 GPa, which is a bulk modulus of 74.9 GPa. Each 1% of volume changes a by 0.31% and c by 0.39%.", "The moments are too weak for a slope, at 0.034 μB per atom. From the squeezed cell to the stretched one, the integral of the spin density's size is 0.034, 0.034 and 0.035 μB per atom.", "The remaining notes are on the crystal's structure and ground state.", "The magnetic order is undecided, since the lowest states are too close to rank with confidence. DFT often gives a metal weak moments that the real one lacks, so this one's may not be real."]}, "run_times": {"this_property": ["r²SCAN relaxation in a fixed cell, 5 runs (16 atoms, 432 k-points, spin-polarised): from 19 s (1 step) to 39 s (3 steps) on 16 vCPUs (AMD EPYC), summing to 2.5 min."]}}